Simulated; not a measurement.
{"formula": "SrCaPdAu", "space_group": "F-43m", "property": "relaxed structure and formation energy", "method": {"name": "r²SCAN", "program": "dft", "known_error": "On alloys and other crystals with few anions or none in our tests, it missed measured formation enthalpies by 0.05 eV per atom and volumes by 1.5% on average. Its competing phases and elements may have used any of our builds. Put on one zero, their energies agreed within 0.13 meV per atom in nine of ten, but about one magnetic run in fifty ended in another state."}, "notes": ["A learned potential took the relaxation's first steps, and DFT finished it. No distortion of lower symmetry was looked for, except any that an order of spins or orbitals brings, so the crystal may be unstable against one.", "The values with spin–orbit coupling rest on a further run, with no atom moved. All the others leave it out.", "The hull is built from a list of measured and predicted phases of these elements, in the same method. Most of those were relaxed by a learned potential and then loosely by DFT, which in a few left the potential's cell as it was.", "In our tests the cohesive energies of 22 transition metals missed by 0.4 eV per atom on average, and a compound carries its elements' errors in proportion.", "The states at the Fermi level are averaged over about 0.1 eV.", "The formation energy is relative to fcc Sr (ferromagnetic in r²SCAN, unlike the real metal; the moments lower that metal by about 8 meV per Sr atom), fcc Ca, fcc Pd (ferromagnetic in r²SCAN, unlike the real metal; the moments lower that metal by about 10 meV per Pd atom) and fcc Au.", "Our list of phases has no other structure of this formula, so none was compared."], "structure": {"cell": {"a": 7.331}, "sites": [["Sr", "4a", 0, 0, 0], ["Ca", "4b", 0.5, 0.5, 0.5], ["Pd", "4c", 0.25, 0.25, 0.25], ["Au", "4d", 0.75, 0.75, 0.75]], "relaxed_in": "r²SCAN", "before_relaxation": {"source": "a calculated one from the Alexandria database", "space_group": "F-43m", "cell": {"a": 7.398}, "sites": [["Sr", "4a", 0, 0, 0], ["Ca", "4b", 0.5, 0.5, 0.5], ["Pd", "4c", 0.25, 0.25, 0.25], ["Au", "4d", 0.75, 0.75, 0.75]]}}, "values": {"formation_energy_eV_per_atom": -0.682, "energy_above_hull_meV_per_atom": 78, "cohesive_energy_eV_per_atom": 3.53, "band_gap_eV": 0.0, "states_at_fermi_level_per_eV_per_atom": 0.54, "unenhanced_sommerfeld_coefficient_mJ_per_K2_per_mol_of_atoms": 1.27, "density_g_per_cm3": 7.27, "volume_Å3_per_atom": 24.62, "magnetic_order": "none", "formation_energy_with_spin_orbit_eV_per_atom": -0.675, "band_gap_with_spin_orbit_eV": 0.0, "states_at_fermi_level_with_spin_orbit_per_eV_per_atom": 0.55, "dimensions_of_bonding": 3, "is_polar": false, "nearest_neighbours_Å": {"Ca–Pd": 3.17, "Sr–Au": 3.17, "Sr–Pd": 3.17}, "neighbours": {"Sr": "4 Pd at 3.17 Å, 4 Au at 3.17 Å and 6 Ca at 3.67 Å", "Ca": "4 Pd at 3.17 Å, 4 Au at 3.17 Å and 6 Sr at 3.67 Å", "Pd": "4 Sr at 3.17 Å and 4 Ca at 3.17 Å", "Au": "4 Sr at 3.17 Å and 4 Ca at 3.17 Å"}, "shortest_distances_of_other_pairs_Å": {"Pd–Au": 3.67}, "lowest_mixture_of_other_formulas": [{"formula": "Ca2PdAu", "space_group": "P2_1/m", "share_of_atoms": 0.5, "formation_energy_eV_per_atom": -0.785, "structure_is_from": "Alexandria"}, {"formula": "Sr2PdAu", "space_group": "P2_1/m", "share_of_atoms": 0.5, "formation_energy_eV_per_atom": -0.735, "structure_is_from": "Alexandria"}], "energy_above_that_mixture_meV_per_atom": 78}, "notes_on_the_results": {"notes": ["No lower state came from starting with parallel spins."]}, "run_times": {"relaxation_and_ground_state": ["The learned potential PET-MAD, first guess at the structure, which DFT may not use (4 atoms): 9 s on 4 vCPUs (AMD EPYC).", "r²SCAN single point, 4 runs (4 atoms): from 4 s (7×7×7 k-mesh, light settings) to 8 s (7×7×7 k-mesh, spin-polarised, light settings) on 4 vCPUs (Intel Xeon), summing to 25 s.", "r²SCAN relaxation, 2 runs (4 atoms): 9 s (7×7×7 k-mesh, 5 steps) and 18 s (13×13×13 k-mesh, 4 steps) on 4 vCPUs (Intel Xeon).", "r²SCAN single point with band energies (4 atoms, 432 k-points, bands at 96 k-points): 15 s on 4 vCPUs (Intel Xeon).", "r²SCAN single point with density of states (4 atoms, 11×11×11 k-mesh): 16 s on 4 vCPUs (Intel Xeon).", "r²SCAN+SOC single point with density of states (4 atoms, 11×11×11 k-mesh): 9 s on 16 vCPUs (Intel Xeon).", "Together these used 8.5 vCPU-minutes."]}}